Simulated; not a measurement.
{"material": "amorphous La₅₈Hf₃₆Si₆ oxide", "family": "amorphous high-κ oxides", "design": {"base": "La", "second": "Hf", "second_percent": 36, "third": "Si", "third_percent": 6, "fourth": null, "fourth_percent": 0, "nitrogen": 0}, "nominal_atomic_percent": {"Hf": 13.28, "La": 21.4, "O": 63.1, "Si": 2.21}, "method": "One cell of this glass, which learned potentials quenched from the melt and DFT then relaxed. One cell's values scatter about the glass's. Springs kept the hot anions from pairing. So fast a quench leaves more disorder than a real glass has, and the composition may really crystallise or unmix. VASP then calculated the cells in r²SCAN+rVV10 at one k-point, without spin. A cell counts as relaxed if no force is over 0.15 eV/Å. A learned potential proposes how the ions follow a strain or a field, and directions in which it slides are pinned. That can leave one cell's modulus a fifth too high. The moduli are Voigt's averages, an upper bound. Neighbours are counted within 1.32 times the cation's usual distance to its three nearest anions, and their means are over the cations. The mean bond length averages each kind of bond's median. The formation energy is from the elements' crystals and molecules, whose runs had their own cutoff and k-meshes, with no correction. The electrons' responses are plain r²SCAN's. The spectrum is of independent electrons on a finer mesh, with the empty bands raised by HSE06's shift. Tauc's line is fitted where α is 30,000 to 200,000 per cm, and no gap is given where it ends well below the cells' lowest transitions. The index is at 633 nm, from ε∞ in a finite field, with that spectrum's dispersion.", "check_against_measurements": {"summary": "Against measurements on dense films and bulk glasses of oxides and oxynitrides, this method's mean error, and its root-mean-square error in a change, were: density 1% low and 5% (45 cases); Young's modulus 18% low and 21% (29 cases); index 1% high and 3% (34 cases); dielectric constant κ 3% low and 37% (76 cases); Tauc gap 13% low and 23% (31 cases, and 1 with no value). Over amorphous materials of all sorts, they were 1% high and 2% for 50 bond lengths, and 1% high and 13% for 53 coordination numbers. No formation energy or thermal conductivity was compared.", "properties": {"density": {"bar": "met", "least_change_taken_as_resolved": "12%"}, "Young's modulus": {"bar": "missed, with an error in a change of 21% (23% among films), against a bar of 11% and 64% for predicting no change", "least_change_taken_as_resolved": "26%"}, "refractive index": {"bar": "missed, with an error in a change of 4.1% among films, against a bar of 3.5% and 19% for predicting no change", "least_change_taken_as_resolved": "7%"}, "dielectric constant κ": {"bar": "missed, with an error in a change of 37% (45% among films), against a bar of 15% and 90% for predicting no change", "least_change_taken_as_resolved": "57%"}, "Tauc gap": {"bar": "missed, with an error in a change of 23%, against a bar of 9% and 39% for predicting no change", "least_change_taken_as_resolved": "26%"}, "mean bond length": {"bar": "missed, with an error in a change of 2.7% among films, against a bar of 2% and 22% for predicting no change", "least_change_taken_as_resolved": "4%"}, "mean coordination number": {"bar": "missed, with an error in a change of 13% (15% among films), against a bar of 10% and 69% for predicting no change", "least_change_taken_as_resolved": "17%"}}}, "known_limit": "In the comparison with measurements, five of nine films with much La or Zr had a calculated κ of 1.6 to 1.8 times the measured one, though two of LaLuO₃ had a third too little. So a rise in κ that comes from adding either may not be real.", "atoms_in_the_cell": {"Hf": 14, "La": 22, "O": 65, "Si": 2}, "density_g_per_cm3": 7.043, "mean_coordination": 6.263, "mean_bond_length_angstrom": 2.327, "formation_energy_ev_per_atom": -3.713, "failures": ["It gave no elastic constants. They came out unstable, which this method's noise can cause."], "structure_from_the_learned_potential": {"cubic_cell_side_angstrom": 11.702, "positions_angstrom": {"Hf": [[7.096, 7.895, 10.386], [9.764, 9.136, 11.647], [7.942, 6.53, 4.534], [11.349, 11.635, 10.092], [2.709, 3.879, 8.42], [8.581, 10.848, 5.26], [8.113, 2.005, 10.487], [2.733, 1.531, 10.729], [2.953, 3.908, 3.44], [0.562, 6.759, 1.698], [5.492, 2.452, 1.025], [1.256, 1.107, 4.123], [2.677, 4.681, 0.074], [5.576, 4.61, 10.0]], "La": [[6.969, 8.983, 2.562], [8.789, 6.126, 7.837], [5.745, 1.434, 7.695], [0.18, 9.054, 7.595], [5.018, 0.39, 4.155], [11.54, 3.258, 1.679], [0.202, 5.378, 5.309], [3.289, 7.815, 10.427], [7.307, 3.262, 4.359], [11.643, 6.424, 10.072], [5.571, 11.134, 10.938], [10.654, 8.541, 4.214], [8.604, 10.433, 8.528], [4.723, 5.759, 5.847], [2.64, 8.817, 4.547], [5.468, 9.321, 7.354], [2.42, 0.487, 7.334], [5.402, 5.96, 2.029], [8.641, 5.278, 0.399], [11.092, 2.939, 8.138], [1.055, 10.413, 1.33], [9.255, 0.233, 2.162]], "O": [[4.023, 3.852, 1.567], [0.97, 3.224, 3.804], [1.814, 11.142, 5.158], [6.067, 1.885, 5.524], [9.682, 6.526, 5.576], [10.075, 4.612, 9.174], [9.848, 9.88, 6.526], [7.15, 0.408, 9.374], [9.268, 2.937, 0.211], [3.905, 3.288, 10.361], [1.076, 8.475, 2.771], [4.963, 4.417, 3.951], [9.842, 1.203, 9.597], [1.963, 6.649, 0.19], [2.613, 5.409, 4.738], [10.056, 3.534, 5.974], [0.407, 0.779, 2.392], [0.771, 7.928, 5.582], [7.061, 5.93, 9.8], [10.141, 10.896, 3.901], [6.991, 1.192, 0.218], [3.644, 2.496, 7.263], [7.552, 8.275, 8.36], [6.152, 2.02, 2.777], [9.114, 9.365, 1.811], [5.444, 10.467, 1.576], [1.853, 4.992, 9.927], [3.93, 0.406, 9.39], [5.355, 8.903, 9.828], [6.042, 7.109, 4.085], [0.433, 11.416, 8.298], [1.76, 4.965, 2.01], [10.569, 9.822, 9.774], [10.683, 7.23, 8.178], [11.137, 6.318, 3.283], [10.562, 11.112, 0.314], [6.878, 3.108, 9.335], [1.517, 8.105, 9.206], [4.427, 5.786, 11.277], [4.293, 8.223, 2.355], [1.12, 4.328, 7.293], [1.627, 2.885, 0.197], [8.962, 1.125, 5.758], [8.265, 8.621, 4.506], [11.019, 5.411, 0.635], [7.168, 5.301, 5.903], [1.377, 0.064, 11.081], [4.462, 5.059, 8.315], [6.469, 4.045, 0.223], [3.149, 1.87, 3.921], [1.602, 2.196, 9.071], [9.773, 2.313, 3.583], [9.15, 7.341, 10.84], [4.093, 7.986, 6.24], [7.885, 5.401, 2.862], [4.449, 11.267, 6.52], [7.87, 9.741, 10.877], [7.364, 11.169, 3.622], [3.259, 9.673, 0.299], [4.167, 1.081, 0.413], [11.514, 8.267, 0.436], [6.814, 7.306, 0.666], [3.13, 10.549, 2.791], [11.61, 1.495, 5.609], [7.145, 10.804, 6.707]], "Si": [[4.021, 9.69, 1.727], [10.148, 2.1, 5.179]]}}, "structure_relaxed_by_dft": {"cubic_cell_side_angstrom": 11.618, "positions_angstrom": {"Hf": [[7.081, 7.823, 10.262], [9.726, 8.953, 0.019], [7.789, 6.614, 4.543], [11.202, 11.491, 10.114], [2.669, 3.763, 8.358], [8.499, 10.801, 5.11], [8.047, 2.115, 10.436], [2.727, 1.467, 10.71], [2.956, 3.912, 3.446], [0.637, 6.744, 1.679], [5.544, 2.432, 1.004], [1.232, 1.204, 4.152], [2.744, 4.619, 0.069], [5.563, 4.533, 9.824]], "La": [[7.009, 8.941, 2.433], [8.731, 5.926, 7.792], [5.721, 1.372, 7.621], [0.114, 8.946, 7.538], [4.991, 0.397, 4.066], [11.48, 3.301, 1.722], [0.202, 5.444, 5.381], [3.276, 7.789, 10.351], [7.225, 3.344, 4.432], [11.596, 6.3, 9.976], [5.575, 11.022, 10.852], [10.52, 8.475, 4.094], [8.58, 10.439, 8.429], [4.605, 5.734, 5.877], [2.622, 8.84, 4.577], [5.529, 9.199, 7.192], [2.395, 0.369, 7.342], [5.302, 6.0, 2.056], [8.615, 5.355, 0.542], [11.004, 2.789, 8.098], [0.959, 10.413, 1.445], [8.933, 0.665, 2.046]], "O": [[4.127, 3.825, 1.564], [0.978, 3.285, 3.865], [1.7, 11.101, 5.14], [5.943, 1.918, 5.477], [9.575, 6.598, 5.432], [9.896, 4.387, 9.219], [9.792, 9.915, 6.414], [7.148, 0.462, 9.348], [9.276, 2.748, 0.449], [3.921, 3.202, 10.268], [1.067, 8.447, 2.772], [4.943, 4.413, 3.969], [9.757, 1.207, 9.636], [2.004, 6.561, 0.157], [2.588, 5.406, 4.749], [9.851, 3.61, 6.017], [0.414, 0.902, 2.416], [0.747, 7.933, 5.528], [6.966, 5.911, 9.572], [9.92, 10.82, 3.619], [7.044, 1.115, 0.25], [3.544, 2.365, 7.171], [7.641, 8.266, 8.293], [6.346, 2.06, 2.72], [9.198, 8.439, 1.88], [5.412, 10.369, 1.534], [1.853, 4.88, 9.872], [3.902, 0.33, 9.335], [5.362, 8.834, 9.678], [5.91, 7.223, 4.064], [0.304, 11.373, 8.279], [1.872, 4.968, 2.001], [10.46, 9.669, 9.728], [10.737, 6.916, 7.948], [11.181, 6.168, 3.253], [10.336, 10.953, 0.427], [6.847, 3.084, 9.054], [1.52, 8.014, 9.096], [4.472, 5.706, 11.159], [4.197, 8.136, 2.242], [1.074, 4.229, 7.282], [1.7, 2.835, 0.268], [8.81, 1.207, 5.597], [8.077, 8.71, 4.548], [10.964, 5.419, 0.625], [7.057, 5.41, 5.942], [1.306, 0.056, 11.079], [4.384, 4.966, 8.199], [6.642, 3.807, 11.585], [3.142, 1.883, 3.852], [1.593, 2.118, 9.068], [9.713, 2.495, 3.55], [9.123, 7.217, 10.676], [3.982, 7.922, 6.266], [7.723, 5.44, 2.895], [4.368, 11.023, 6.324], [7.789, 9.616, 11.024], [7.222, 11.14, 3.504], [3.194, 9.668, 0.258], [4.21, 1.064, 0.447], [11.576, 8.236, 0.353], [6.77, 7.146, 0.604], [3.133, 10.505, 2.792], [11.454, 1.59, 5.621], [7.101, 10.863, 6.646]], "Si": [[3.964, 9.636, 1.683], [10.016, 2.216, 5.153]]}}, "run_times": ["melt and quench on the learned potential PET-MAD-S 1.6 (with VASP's single points, to correct its pressure), 6 runs (98 to 103 atoms): 9,522 to 21,908 s each on 4 vCPUs (AMD EPYC).", "r²SCAN+rVV10 relaxation in VASP, 6 runs (98 to 103 atoms): 723 to 6,860 s each on 16 vCPUs (AMD EPYC).", "r²SCAN response to a field in VASP, 4 runs (98 to 103 atoms): 1,515 to 4,076 s each on 16 vCPUs (AMD EPYC, Intel Xeon).", "r²SCAN+rVV10 force constants in VASP, 4 runs (98 to 103 atoms): 2,020 to 4,034 s each on 16 vCPUs (AMD EPYC).", "r²SCAN+rVV10 elastic constants in VASP, 5 runs (98 to 103 atoms): 1,811 to 5,356 s each on 16 vCPUs (AMD EPYC, Intel Xeon).", "HSE06 levels in VASP, 4 runs (98 to 103 atoms): 492 to 746 s each on 16 vCPUs (AMD EPYC).", "r²SCAN optical spectrum in VASP, 4 runs (98 to 103 atoms): 1,123 to 1,814 s each on 16 vCPUs (AMD EPYC).", "r²SCAN+rVV10 elastic constants in VASP, with no result: 3,551 s on 16 vCPUs (AMD EPYC)."]}